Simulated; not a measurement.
{"formula": "MoRu3Ga2", "space_group": "P4/mmm", "property": "Mössbauer parameters", "of": {"nucleus": "99Ru"}, "method": {"name": "r²SCAN", "program": "dft", "known_error": "In our tests its isomer shifts missed 11 measured ones by 0.06 mm/s on average, of a range of 1.9."}, "notes": ["The parameters are for atoms at rest. Velocities are for the γ ray of 89.4 keV. The coupling is eQVzz, for the excited level's tabulated quadrupole moment Q of +231 mb (Stone, IAEA, INDC(NDS)-0833, 2021). A site's number counts its element's sites in the structure's order.", "The isomer shift is against Ru metal, from the density at the nucleus by a straight line that is fitted to the measured shifts of 11 sites. Four of those are complex ions, which we calculated in salts of our own choice. We haven't compared this nucleus's calculated couplings with measured ones."], "structure": {"cell": {"a": 3.009, "c": 9.193}, "sites": [["Mo", "1a", 0, 0, 0], ["Ru", "1d", 0.5, 0.5, 0.5], ["Ru", "2h", 0.5, 0.5, 0.1726], ["Ga", "2g", 0, 0, 0.3415]], "relaxed_in": "r²SCAN", "starting_structure": "a calculated one from the Alexandria database"}, "values": {"sites": {"Ru1": {"isomer_shift_mm_per_s": -0.6, "quadrupole_coupling_mm_per_s": 0.01, "Vzz_1e21_V_per_m2": 0.11, "asymmetry": 0, "Vzz_axis": "along c"}, "Ru2": {"isomer_shift_mm_per_s": -0.26, "quadrupole_coupling_mm_per_s": -0.17, "Vzz_1e21_V_per_m2": -2.24, "asymmetry": 0, "Vzz_axis": "along c"}}, "mean_isomer_shift_mm_per_s": -0.38}, "ground_state": {"method": "r²SCAN", "program": "dft", "energy_above_hull_meV_per_atom": 56, "magnetic_order": "none"}, "notes_on_the_results": {"notes": ["By Löwdin's projections, Ru1's d orbitals hold 7.56 electrons, and dxy + dx²−y² − (dxz + dyz)/2 − dz² is +0.03, with z along the axis of Vzz; Ru2's d orbitals hold 7.36 electrons, and dxy + dx²−y² − (dxz + dyz)/2 − dz² is −0.04, with z along the axis of Vzz. These counts move charge from anions to cations, so they compare only between sites with like neighbours, and to about 0.03 electron. A positive imbalance makes Vzz more positive, but uneven p orbitals, which aren't counted, often outweigh it."]}, "run_times": {"this_property": ["r²SCAN single point with electric field gradients (6 atoms, 4,704 k-points): 11 s on 16 vCPUs (AMD EPYC).", "r²SCAN single point with electric field gradients (6 atoms, 2,250 k-points): 20 s on 4 vCPUs (AMD EPYC).", "r²SCAN single point (6 atoms, 1,024 k-points): 17 s on 4 vCPUs (AMD EPYC).", "Together these used 5.4 vCPU-minutes."]}}